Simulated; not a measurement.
{"formula": "V5CrRu4", "space_group": "P4/mmm", "property": "magnetic ground state among collinear orders", "method": {"name": "r²SCAN", "program": "dft", "known_error": "On metals of V to Ni other than oxides and halides in our tests, it told rightly whether a magnet has a net moment or is an antiferromagnet in 82 of 96, made strong magnets' net moments 14% too large on average, and gave moments to 13 of 22 that have no magnetic order. Its competing phases and elements may have used any of our builds. Put on one zero, their energies agreed within 0.13 meV per atom in nine of ten, but about one magnetic run in fifty ended in another state."}, "notes": ["The moments are spins alone, and a site's is that within a sphere whose radius is about 0.4 of its atom's shortest bond.", "A label such as V1 counts that element's sites, in the structure's order.", "The polarisation is averaged over about 0.1 eV.", "Moments that are too large can reverse the polarisation's sign, as they do in iron.", "r²SCAN puts the magnetic metals Cr, Fe and Co too low in energy beside many of their compounds, so one that has been made can seem unstable, most of all where that element is among its competing phases.", "In our tests r²SCAN made most magnetic metals' net moments too large, a few by over half. A weak moment can be several times too large, and even a large one may not be real."], "caution": "Some of these results are doubtful; see the notes after them.", "structure": {"cell": {"a": 2.974, "c": 14.964}, "sites": [["V", "1a", 0, 0, 0], ["V", "2g", 0, 0, 0.2024], ["V", "2g", 0, 0, 0.4055], ["Cr", "1d", 0.5, 0.5, 0.5], ["Ru", "2h", 0.5, 0.5, 0.1006], ["Ru", "2h", 0.5, 0.5, 0.3027]], "relaxed_in": "r²SCAN", "starting_structure": "a calculated one from the Alexandria database"}, "values": {"magnetic_order": "ferrimagnetic", "kind_of_order_is_decided_in_this_method": true, "net_moment_μB_per_formula_unit": 2.35, "magnetisation_T": 0.21, "site_moments_μB": {"V1": 0.86, "V2": 0.81, "V3": 0.85, "Cr": -1.32, "Ru1": -0.18, "Ru2": -0.27}, "spin_polarisation_at_fermi_level_percent": 70, "list_of_orders": [{"order": "the ground state's order (spins opposed in all of the Cr–V3 pairs at 2.53 Å, none of the V1–V1 pairs at 2.97 Å and none of the V1–V2 pairs at 3.03 Å)", "energy_meV_per_magnetic_atom": 0}, {"order": "spins opposed in all of the Cr–V3 pairs at 2.53 Å, none of the V1–V1 pairs at 2.97 Å and half of the V1–V2 pairs at 3.03 Å (0.6 μB on V and 0.9 μB on Cr)", "energy_meV_per_magnetic_atom": 23}, {"order": "spins opposed in half of the V1–V1 pairs at 2.97 Å and none of the V1–V2 pairs at 3.03 Å (0.5 μB on only 3/5 of the V and no moment on Cr)", "energy_meV_per_magnetic_atom": 30}]}, "ground_state": {"method": "r²SCAN", "program": "dft", "energy_above_hull_meV_per_atom": 20}, "notes_on_the_results": {"notes": ["By their coarse meshes of k-points, the list's energies can be several meV off.", "Spins are opposed in all of the Cr–V3 pairs at 2.53 Å and in none of the V3–V3 pairs at 2.83 Å.", "This is the lowest state found from 41 collinear starts. The list's distances and energies, per V or Cr atom, are from rougher runs with fewer k-points, on the structure relaxed from parallel spins. Some spins of a parallel start turned over by themselves, so there is no relaxed parallel state to compare with. The list leaves out further states, from +30 up."]}}